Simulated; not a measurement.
{"formula": "Mg2Ga2SeS4", "space_group": "P-3m1", "property": "point defect", "of": {"defect": "N on Se's site"}, "method": {"name": "r²SCAN+rVV10 supercell at one k-point, searched from several starting structures in PBEsol, corrected for its size, and set against HSE06's band edges", "program": "VASP 6.6.1, with our DFT code for the band edges and the permittivity, and pydefect 0.10.1 for the correction", "known_error": "Twenty-four acceptors' levels were 0.26 eV from measured ones on average, and mostly too deep, and localised holes were up to 0.8 eV too deep; formation energies were 0.5 eV off for Schottky and Frenkel pairs, nearly all in halides, and a like calculation of neutral oxygen vacancies was 0.8 eV off."}, "notes": ["Charges from +1 to −1 were calculated, in a supercell of 63 atoms whose images lie 9.9 Å apart. There, at one mean-value k-point, away from Γ, VASP relaxed nine defect structures with PBEsol, and then, with r²SCAN+rVV10, the best at each charge that the defect held. A relaxation stops, often at its first step in the second functional, once it is predicted to gain under 4 meV more in the first or 8 meV in the second, and that gain is counted. One that runs out of steps may have up to 50 meV left. The size correction (after Kumagai and Oba) uses a static permittivity of 7.3 to 10.8 by axis.", "N₂ is taken as no richer than at 1000 K and 1 bar, and all else is at 0 K.", "Only the nearest neighbours are listed, so longer bonds may be left out."], "caution": "Some of these results are doubtful; see the notes after them.", "values": {"host_band_gap_eV": 1.34, "stable_charges": [0, -1], "further_charges_may_be_stable": true, "transition_levels": [{"charges": "0/-1", "above_valence_band_eV": 0.14, "below_conduction_band_eV": 1.21}], "formation_energy_with_fermi_level_at_valence_band_top_eV": {"0": 3.27, "-1": 3.41}, "formation_energy_with_fermi_level_in_mid_gap_eV": 2.74, "growth_for_these_energies": {"favours_the_defect": "most", "chemical_potentials_from_elements_at_0_K_eV": {"N": -1.03, "Se": -0.94}, "in_equilibrium_with": ["the phases into which the crystal would decompose, in its place", "N₂ gas at 1000 K and 1 bar", "solid MgS from the Materials Project", "solid MgGa₂S₄ from the Materials Project", "solid Mg₃Ga₄Se₄S₅ from our own calculations", "solid GaS from the Materials Project"]}, "unpaired_electrons": {"0": 1, "-1": 0}}, "structure": {"cell": {"a": 3.734, "c": 15.343}, "sites": [["Mg", "2d", "1/3", "2/3", 0.1056], ["Ga", "2d", "1/3", "2/3", 0.6661], ["Se", "1a", 0, 0, 0], ["S", "2d", "1/3", "2/3", 0.3971], ["S", "2d", "1/3", "2/3", 0.8084]], "relaxed_in": "r²SCAN+rVV10", "starting_structure": "a calculated one, made by putting other elements into a structure from the Materials Project or the Crystallography Open Database and relaxing it with the learned potential PET-OMat"}, "ground_state": {"method": "r²SCAN+rVV10", "program": "our DFT code", "energy_above_hull_meV_per_atom": 42, "magnetic_order": "none"}, "notes_on_the_results": {"notes": ["Aligned by the mean electrostatic potential, HSE06's valence-band top lies 0.27 eV below r²SCAN+rVV10's, and its conduction-band bottom 0.19 eV above r²SCAN+rVV10's, whose gap is 0.88 eV with the supercell's settings. Unless it is said below, a deep level stays put while those edges move, so its depth changes by that edge's shift.", "At the level (0/−1) the hole is localised on a single N (one with 6 Mg neighbours), though it is at the point of spreading. Its energy is taken from the orbital that it empties, in the distorted cell with that orbital filled, since r²SCAN would spread it out, and moves with the valence-band top from r²SCAN to HSE06. It isn't known whether the defect can turn positive, since no starting structure put a second hole into the first one's distortion.", "At a charge of −1, it has 6 Mg at 2.24 Å, where Se had 6 Mg at 2.70 Å. At a charge of 0 the defect has the localised hole. 54% of its orbital is on one N, with 20% in all on two Se nearby. The N's 6 bonds to Mg, of 2.24 Å, lengthen by between 0.07 and 0.32 Å.", "These energies put the crystal 42 meV per atom above its competing phases of other formulas, so it is taken as level with them, which narrows the chemical potentials' range or fixes them.", "These further numbers aren't settled. The distortion that traps the hole costs 1.13 eV, so that its light would peak at 0.07 eV.", "The remaining notes are on the crystal's structure and ground state.", "At its size, the gap in r²SCAN+rVV10 is typically 20 to 40% too narrow, by our tests, and can be under half the real one."]}, "run_times": {"this_property": ["Our DFT code, r²SCAN single point (9 atoms, 72 k-points): 4 s on 4 vCPUs (Intel Xeon 6975P-C).", "Our DFT code, r²SCAN single point (9 atoms, 300 k-points): 3 s on 16 vCPUs (AMD EPYC).", "Our DFT code, r²SCAN single point with band energies, 3 runs (9 atoms, 144 k-points): from 10 s (bands at 4 k-points) to 38 s (bands at 95 k-points) on 4 vCPUs, summing to 61 s.", "Our DFT code, HSE06 single point (9 atoms, 98 k-points): 23 s on 16 vCPUs (Intel Xeon).", "Our DFT code, r²SCAN DFPT Γ-point phonons, permittivity and Born charges with their ground state (9 atoms, 144 k-points, 432-point k-mesh for the density and further k-points of its own for the field's response): 3.1 min on 4 vCPUs (Intel Xeon 6975P-C).", "pydefect, finite-size charge corrections, 13 runs: 2 to 4 s each on 4 vCPUs (AMD EPYC), summing to 29 s.", "Its runs, timed or not, include those on the perfect crystal, and any on an element, but not those behind its hull of competing phases."]}}